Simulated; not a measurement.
{"formula": "Ho3Ni6Si2", "space_group": "Im-3m", "property": "plasma frequency and Fermi velocity", "method": {"name": "r²SCAN", "program": "Our DFT code and BoltzTraP2 26.3.1", "known_error": "In our tests on 28 metals, its plasma frequencies missed the measured ones by 13% in the median and were mostly too high, most of all in the magnets Fe and FeSn, at 1.7 and 2.6 times the measured."}, "notes": ["BoltzTraP2 interpolated the bands from 413 irreducible k-points. The sums over the Fermi surface are at 300 K, without spin–orbit coupling. The plasma frequency is Drude's, unscreened. All electrons are taken to have one mean free path λ, which isn't calculated. Correlations that make electrons heavier are left out.", "The remaining notes are on the crystal's structure and ground state.", "Ho is calculated as trivalent, with its 4f electrons held in the core, so their moment and levels are left out. Its PAW file is pslibrary's, regenerated with an added f projector that was set by agreement with VASP."], "caution": "Some of these results are doubtful; see the notes after them.", "structure": {"cell": {"a": 8.674}, "sites": [["Ho", "12e", 0.2873, 0, 0], ["Ni", "24h", 0, 0.3302, 0.3302], ["Si", "8c", 0.25, 0.25, 0.25]], "relaxed_in": "r²SCAN", "starting_structure": "a calculated one from the Materials Project"}, "values": {"plasma_frequency_eV": 1.36, "rms_fermi_velocity_1e5_m_per_s": 2.2, "resistivity_times_mean_free_path_1e-16_ohm_m2": 63.9}, "ground_state": {"method": "r²SCAN", "program": "our DFT code", "energy_above_hull_meV_per_atom": 0, "magnetic_order_without_4f_moments": "none"}, "notes_on_the_results": {"notes": ["On their own k-mesh, these sums have 0.22 states per eV and atom at the Fermi level.", "In this method it has few carriers, whose number rests on a slight overlap of the bands, so these figures are only rough."]}, "run_times": {"this_property": ["Our DFT code, r²SCAN single point with band energies, 9 runs (22 atoms, 6×6×6 k-mesh): from 9 s (bands at 16 k-points) to 52 s (bands at 320 k-points) on 16 vCPUs (AMD EPYC), summing to 5.3 min.", "BoltzTraP2, band interpolation and Boltzmann transport, 5 runs (22 atoms): from 5 s (11 bands, 16 irreducible k-points) to 9 s (12 bands, 413 irreducible k-points) on 4 vCPUs (AMD EPYC), summing to 30 s.", "Together these used 87 vCPU-minutes."]}}